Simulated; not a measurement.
{"formula": "In2Se3", "space_group": "Cc", "property": "point defect", "of": {"defect": "Se vacancy", "site": ["Se", "4a", 0.1249, 0.4243, 0.3517]}, "method": {"name": "HSE06 supercell at one k-point, with the atoms held where r²SCAN+rVV10 left them after a search in PBEsol, and corrected for its size", "program": "VASP 6.6.1, with our DFT code for the band gap and the permittivities, and pydefect 0.10.1 for the correction", "known_error": "Seven anion vacancies' levels were 0.5 eV from measured ones on average."}, "notes": ["Charges from +2 to −2 were calculated, in a supercell of 50 atoms whose images lie 11.6 Å apart. There, at one mean-value k-point, away from Γ, VASP relaxed 16 defect structures with PBEsol, and then, with r²SCAN+rVV10, the best at each charge that the defect held. A relaxation stops, often at its first step in the second functional, once it is predicted to gain under 4 meV more in the first or 8 meV in the second, and that gain is counted. One that runs out of steps may have up to 50 meV left. The size correction (after Kumagai and Oba) uses a static permittivity of 9.7 to 13.5 by axis. Of two sites it is on the one that is lowest at a charge of +2, by 0.53 eV in PBEsol. Its other charges were started only there, and on another site its levels may differ.", "Only the nearest neighbours are listed, so longer bonds may be left out."], "caution": "The crystal's structure or ground state is in some doubt; see the notes after the results.", "structure": {"cell": {"a": 7.093, "b": 12.275, "c": 7.077, "beta": 109.23}, "sites": [["In", "4a", 0, 0.0847, 0], ["In", "4a", 0.0281, 0.2558, 0.5036], ["Se", "4a", 0.1249, 0.4243, 0.3517], ["Se", "4a", 0.138, 0.2669, 0.8956], ["Se", "4a", 0.1781, 0.0801, 0.3912]], "relaxed_in": "r²SCAN+rVV10", "starting_structure": "a calculated one from the Alexandria database"}, "values": {"host_band_gap_eV": 1.48, "stable_charges": null, "transition_levels": [{"charges": "+2/0", "above_valence_band_eV": null, "below_conduction_band_eV": null}]}, "ground_state": {"method": "r²SCAN+rVV10", "program": "our DFT code", "energy_above_hull_meV_per_atom": 9, "magnetic_order": "none"}, "repeats": [{"of": "the study of a defect in HSE06", "report": ["Where the record gives no value, any figure that this repeat has for it isn't a value either.", "Our DFT code repeated one HSE06 run for each charge that counts, on the structure that was picked from VASP's runs, with its own PAW files. Counting from the valence-band top, it has (+2/0) unsettled at 0.07 eV (unsettled at 0.08 eV). VASP's values are in brackets. The gap, the step from the supercell's k-point to the true valence-band top and the permittivity weren't repeated. Our DFT code's orbitals weren't examined, so VASP's runs decide which states count.", "VASP finds no acceptor level, and the states that our DFT code repeated give none."], "run_times": {"this_calculation": ["Our DFT code, HSE06 single point, 4 runs (1 k-point): from 81 s (49 atoms, charged cell) to 3.8 min (49 atoms, spin-polarised, charged cell) on 16 vCPUs (Intel Xeon), summing to 8.5 min.", "pydefect, finite-size charge corrections, 2 runs: 2 s each on 4 vCPUs (Intel Xeon).", "Our DFT code, r²SCAN+rVV10 single point with band energies (10 atoms, 4×4×4 k-mesh, bands at 26 k-points): 40 s on 4 vCPUs (Intel Xeon).", "Together these used 2.3 vCPU-hours."]}}], "notes_on_the_results": {"notes": ["VASP then ran HSE06 on three of the defect's structures and on the perfect cell, with the atoms held. Those are the states that were stable in r²SCAN or might become so, and the hybrid hasn't tested any other charge. The valence-band top is the perfect cell's highest level, moved by r²SCAN's step from its k-point to the true top, and the gap of 1.5 eV is HSE06's by our DFT code.", "As the Fermi level rises through the gap, the defect's charge seems to go from +2 to 0. (+2/0) isn't settled: at a charge of +1, not every starting structure settled in the search for a distortion that traps its electron. Whatever that state's energy, the charges +2 and 0 cross 0.08 eV above the valence-band top and 1.40 eV below the conduction-band bottom. The charge of 0 may not be stable at all, since the state at a charge of +1 may lie lower. No negative state was found to be stable in the gap (though the crossing (0/−1) lies only 0.42 eV inside the conduction band).", "Counting from the valence-band top, the study from r²SCAN+rVV10's energies, in the same gap, has no level in the gap.", "At a charge of +2, one In atom nearby moves 1.0 Å away from the site, and then has 3 Se at 2.53 to 2.57 Å, while one other In atom moves 1.0 Å away from the site. At a charge of 0, its 2 nearest In (at first 2.52 Å away) move about 0.4 Å inwards.", "It didn't settle on every site, so a lower one may have been missed. Not every starting structure settled in the search for a distortion that traps an electron at a charge of +2, so a lower state at a charge of +1 may have been missed.", "The remaining notes are on the crystal's structure and ground state.", "The crystal lies 9 meV per atom above another structure of this formula, one built by analogy with a form of In₂S₃, in space group I4_1/amd.", "At its size, the gap in r²SCAN+rVV10 is typically 20 to 40% too narrow, by our tests, and can be under half the real one."]}, "run_times": {"this_property": ["Our DFT code, r²SCAN single point, 2 runs (10 atoms): 14 s (36 k-points) and 36 s (135 k-points) on 4 vCPUs (AMD EPYC).", "Our DFT code, r²SCAN single point with band energies, 2 runs (10 atoms, 36 k-points): 15 s (bands at 5 k-points) and 38 s (bands at 64 k-points) on 4 vCPUs (AMD EPYC).", "Our DFT code, HSE06 single point (10 atoms, 4×4×4 k-mesh): 2.8 min on 16 vCPUs (AMD EPYC).", "Our DFT code, r²SCAN single point with band energies (10 atoms, 4×4×4 k-mesh, bands at 4 k-points): 24 s on 4 vCPUs (AMD EPYC).", "Our DFT code, r²SCAN DFPT Γ-point phonons, permittivity and Born charges with their ground state (10 atoms, 100 k-points, further k-points of its own for the field's response): 2.2 min on 16 vCPUs (AMD EPYC).", "pydefect, finite-size charge corrections, 23 runs: 2 to 4 s each on 4 vCPUs (AMD EPYC), summing to 68 s.", "Its runs, timed or not, include those on the perfect crystal, and the semilocal search for the defect's structures."]}}